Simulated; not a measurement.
{"formula": "Pd6CuAg2", "space_group": "C2/m", "property": "Bader charges", "method": {"name": "r²SCAN, with Bader's analysis of the density", "program": "our DFT code", "known_error": "In our tests on over 100 crystals, our DFT code's and VASP's mean charges of an element differed by 0.01 e in the median, and by about 0.3 e at most, in perchlorates, where our DFT code's match a calculation with all the electrons."}, "notes": ["A Bader charge is not an oxidation state: in a salt it's usually smaller, and in an alloy it also counts how the atoms share the space.", "Our own script averages the atoms' charges, and gives any maximum of the density on a bond between two like atoms of a non-metal or metalloid to those atoms.", "Electrons between the atoms, as in an electride, count as an atom's unless the density has a maximum there."], "values": {"mean_charges_e": {"Pd": -0.09, "Cu": 0.3, "Ag": 0.12}, "mean_basin_volumes_Å3": {"Pd": 15.6, "Cu": 11.3, "Ag": 15.3}}, "structure": {"cell": {"a": 8.831, "b": 3.901, "c": 8.359, "beta": 109.62}, "sites": [["Pd", "4i", 0.0081, 0, 0.6798], ["Pd", "4i", 0.326, 0, 0.1059], ["Pd", "4i", 0.3455, 0, 0.789], ["Cu", "2a", 0, 0, 0], ["Ag", "4i", 0.3321, 0, 0.4436]], "relaxed_in": "r²SCAN", "starting_structure": "a calculated one from the Alexandria database"}, "ground_state": {"method": "r²SCAN", "program": "our DFT code", "energy_above_hull_meV_per_atom": 16, "magnetic_order": "none"}, "run_times": {"this_property": ["Our DFT code, r²SCAN single point with Bader charges (9 atoms, 675 k-points): 20 s on 16 vCPUs (AMD EPYC)."]}}